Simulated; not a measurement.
{"formula": "YRhIn4Ga", "space_group": "P4/mmm", "property": "relaxed structure and formation energy", "method": {"name": "r²SCAN", "program": "dft", "known_error": "On alloys and other crystals with few anions or none in our tests, it missed measured formation enthalpies by 0.05 eV per atom and volumes by 1.5% on average. Its competing phases and elements may have used any of our builds. Put on one zero, their energies agreed within 0.13 meV per atom in nine of ten, but about one magnetic run in fifty ended in another state."}, "notes": ["A learned potential took the relaxation's first steps, and DFT finished it. No distortion of lower symmetry was looked for, except any that an order of spins or orbitals brings, so the crystal may be unstable against one.", "The hull is built from a list of measured and predicted phases of these elements, in the same method. Most of those were relaxed by a learned potential and then loosely by DFT, which in a few left the potential's cell as it was.", "In our tests the cohesive energies of 22 transition metals missed by 0.4 eV per atom on average, and a compound carries its elements' errors in proportion.", "The states at the Fermi level are averaged over about 0.1 eV.", "The formation energy is relative to hcp Y (ferromagnetic in r²SCAN, unlike the real metal; the moments lower that metal by about 40 meV per Y atom), fcc Rh, tetragonal In and α-Ga.", "Our list of phases has no other structure of this formula, so none was compared."], "values": {"formation_energy_eV_per_atom": -0.52, "energy_above_hull_meV_per_atom": 45, "cohesive_energy_eV_per_atom": 3.66, "band_gap_eV": 0.0, "states_at_fermi_level_per_eV_per_atom": 0.32, "unenhanced_sommerfeld_coefficient_mJ_per_K2_per_mol_of_atoms": 0.75, "density_g_per_cm3": 7.8, "volume_Å3_per_atom": 21.92, "magnetic_order": "none", "dimensions_of_bonding": 3, "is_polar": false, "nearest_neighbours_Å": {"Rh–In": 2.73, "In–Ga": 3.17, "Y–In": 3.17}, "neighbours": {"Y": "8 In at 3.17 Å and 4 Ga at 3.22 Å", "Rh": "8 In at 2.73 Å [cube]", "In": "2 Rh at 2.73 Å, 5 In (1 at 3.00 and 4 at 3.22 Å), 2 Y at 3.17 Å and 2 Ga at 3.17 Å", "Ga": "8 In at 3.17 Å and 4 Y at 3.22 Å [cuboctahedron]"}, "shortest_distances_of_other_pairs_Å": {"Y–Rh": 3.7}, "lowest_mixture_of_other_formulas": [{"formula": "YRhIn5", "space_group": "P4/mmm", "share_of_atoms": 0.556, "formation_energy_eV_per_atom": -0.542, "structure_is_from": "the Materials Project"}, {"formula": "Y2Rh3Ga9", "space_group": "Cmcm", "share_of_atoms": 0.222, "formation_energy_eV_per_atom": -0.766, "structure_is_from": "the Materials Project"}, {"formula": "Y2RhIn8", "space_group": "P4/mmm", "share_of_atoms": 0.175, "formation_energy_eV_per_atom": -0.538, "structure_is_by_analogy": true}, {"formula": "In", "share_of_atoms": 0.048}], "energy_above_that_mixture_meV_per_atom": 45}, "structure": {"cell": {"a": 4.554, "c": 7.4}, "sites": [["Y", "1a", 0, 0, 0], ["Rh", "1b", 0, 0, 0.5], ["In", "4i", 0, 0.5, 0.2975], ["Ga", "1c", 0.5, 0.5, 0]], "relaxed_in": "r²SCAN", "before_relaxation": {"source": "a calculated one from the Open Quantum Materials Database", "space_group": "P4/mmm", "cell": {"a": 4.605, "c": 7.437}, "sites": [["Y", "1a", 0, 0, 0], ["Rh", "1b", 0, 0, 0.5], ["In", "4i", 0, 0.5, 0.2959], ["Ga", "1c", 0.5, 0.5, 0]]}}, "notes_on_the_results": {"notes": ["No lower state came from starting with parallel or opposed spins."]}, "run_times": {"relaxation_and_ground_state": ["The learned potential PET-MAD, first guess at the structure, which DFT may not use (7 atoms): 13 s on 4 vCPUs (AMD EPYC).", "r²SCAN single point, 10 runs: from 6 s (7 atoms, 216 k-points, light settings) to 20 s (14 atoms, 128 k-points, spin-polarised, light settings) on 4 vCPUs (AMD EPYC), summing to 2.1 min.", "r²SCAN relaxation (7 atoms, 256 k-points, 4 steps): 18 s on 4 vCPUs (AMD EPYC).", "r²SCAN relaxation (7 atoms, 576 k-points, 4 steps): 8 s on 16 vCPUs (AMD EPYC).", "r²SCAN single point with band energies (7 atoms, 294 k-points, bands at 157 k-points): 12 s on 4 vCPUs (AMD EPYC).", "Together these used 13 vCPU-minutes."]}}